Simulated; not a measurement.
{"formula": "HgBeTe2", "space_group": "I-42d", "property": "point defect", "of": {"defect": "Hg vacancy"}, "method": {"name": "r²SCAN+rVV10 supercell at one k-point, searched from several starting structures in PBEsol, corrected for its size, and set against HSE06's band edges", "program": "VASP 6.6.1, with our DFT code for the band edges and the permittivity, and pydefect 0.10.1 for the correction", "known_error": "This sort of defect wasn't checked systematically, but donors' levels deeper than 0.1 eV were 0.4 eV from measured ones on average, and anion vacancies' 0.6 eV; formation energies were 0.5 eV off for Schottky and Frenkel pairs, nearly all in halides, and a like calculation of neutral oxygen vacancies was 0.8 eV off."}, "notes": ["Charges from +4 to −2 were calculated, in a supercell of 48 atoms whose images lie 11.3 Å apart. There, at one mean-value k-point, away from Γ, VASP relaxed 25 defect structures with PBEsol, and then, with r²SCAN+rVV10, the best at each charge that the defect held. A relaxation stops, often at its first step in the second functional, once it is predicted to gain under 4 meV more in the first or 8 meV in the second, and that gain is counted. One that runs out of steps may have up to 50 meV left. The size correction (after Kumagai and Oba) uses a static permittivity of 14.5 to 15.0 by axis.", "At a charge of 0 or above, the vacancy's holes can bond the anions around it in many ways. So further starting structures brought those anions together, or moved one towards the empty site. The most promising new structures, if any, were also relaxed in r²SCAN+rVV10, and count where it finds them clearly lower. A still lower one isn't ruled out.", "Only the nearest neighbours are listed, so longer bonds may be left out.", "The remaining notes are on the crystal's structure and ground state.", "The gap in r²SCAN+rVV10 is typically 20 to 30% too narrow, by our tests.", "With spin–orbit coupling a gap in r²SCAN+rVV10 is usually too narrow, so it needn't be nearer the real one than the gap without."], "caution": "Some of these results are doubtful; see the notes after them.", "structure": {"cell": {"a": 6.127, "c": 11.804}, "sites": [["Hg", "4a", 0, 0, 0], ["Be", "4b", 0, 0, 0.5], ["Te", "8d", 0.3021, 0.25, 0.125]], "relaxed_in": "r²SCAN+rVV10", "starting_structure": "a calculated one from the Alexandria database"}, "values": {"host_band_gap_eV": 1.91, "stable_charges": [0, -2], "transition_levels": [{"charges": "0/-2", "above_valence_band_eV": 0.24, "below_conduction_band_eV": 1.67}], "formation_energy_with_fermi_level_at_valence_band_top_eV": {"+4": 2.62, "+3": 2.09, "+2": 1.79, "0": 1.63, "-2": 2.11}, "formation_energy_with_fermi_level_in_mid_gap_eV": 0.2, "growth_for_these_energies": {"favours_the_defect": "most", "chemical_potentials_from_elements_at_0_K_eV": {"Hg": -0.32}, "in_equilibrium_with": ["the phases into which the crystal would decompose, in its place", "elemental Te", "solid HgTe from the Materials Project"]}, "opposite_growth": {"chemical_potentials_from_elements_at_0_K_eV": {"Hg": 0.0}, "in_equilibrium_with": ["the phases into which the crystal would decompose, in its place", "elemental Hg"], "adds_to_formation_energy_eV": 0.32}}, "ground_state": {"method": "r²SCAN+rVV10", "program": "our DFT code", "energy_above_hull_meV_per_atom": 13, "magnetic_order": "none"}, "notes_on_the_results": {"notes": ["Aligned by the mean electrostatic potential, HSE06's valence-band top lies 0.24 eV below r²SCAN+rVV10's, and its conduction-band bottom 0.22 eV above r²SCAN+rVV10's, whose gap is 1.44 eV with the supercell's settings. These values leave out spin–orbit coupling, which narrows the ground state's gap by 0.27 eV. Unless it is said below, a deep level stays put while those edges move, so its depth changes by that edge's shift.", "The level (0/−2) takes more than one electron at once (negative U), and there the charge −1 lies 0.15 eV higher by a hydrogen-like estimate. No positive state was found to be stable in the gap (though the crossing (+2/0) lies only 0.08 eV inside the valence band).", "At a charge of −2, its 4 nearest Te (at first 2.82 Å away) move about 0.25 Å inwards. At a charge of 0, one Te atom nearby moves 1.1 Å towards the site, and then has 1 Be at 2.48 Å, 1 Hg at 2.81 Å and 1 Te at 2.97 Å.", "At a charge of +2 it or the atoms near it can rearrange, but the best such structure that was found misses being stable by 0.16 eV where it comes nearest: one Te atom nearby moves 1.3 Å towards the site, and then has 1 Be at 2.50 Å, 1 Hg at 2.75 Å and 1 Te at 2.93 Å, while one other Te atom moves 1.2 Å towards the site, and 4 atoms have between them formed 2 Te–Te bonds of 2.87 to 2.93 Å.", "These energies put the crystal 13 meV per atom above its competing phases of other formulas, which is within the functional's error, so it is taken as level with them, which narrows the chemical potentials' range or fixes them.", "With the Fermi level at the valence-band top, the formation energy is 2.70 eV at a charge of +1. By these runs that charge is never stable, and in a larger cell the defect may not keep it.", "With the Fermi level less than 0.85 eV below the conduction-band bottom its energy is below zero, so it would form until it had pushed the Fermi level back."]}, "run_times": {"this_property": ["Our DFT code, r²SCAN single point, 2 runs (8 atoms): 9 s (75 k-points) and 15 s (200 k-points) on 4 vCPUs (AMD EPYC).", "Our DFT code, r²SCAN single point with band energies, 3 runs (8 atoms): from 8 s (5×5×5 k-mesh, bands at 4 k-points) to 14 s (75 k-points, bands at 19 k-points) on 4 vCPUs (AMD EPYC), summing to 36 s.", "Our DFT code, HSE06 single point with band energies (8 atoms, 75 k-points, bands at 3 k-points): 49 s on 16 vCPUs (AMD EPYC).", "Our DFT code, r²SCAN DFPT Γ-point phonons, permittivity and Born charges with their ground state (8 atoms, 5×5×5 k-mesh, 7×7×7 k-mesh for the density and further k-points of its own for the field's response): 84 s on 16 vCPUs (AMD EPYC).", "pydefect, finite-size charge corrections, 25 runs: 2 to 4 s each on 4 vCPUs, summing to 54 s.", "Its runs, timed or not, include those on the perfect crystal, and any on an element, but not those behind its hull of competing phases."]}}